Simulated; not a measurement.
{"material": "amorphous SiO₂/largely crystalline HfO₂ with an oxide layer of 75% Sm and 25% Ga", "family": "dipole layers between amorphous silica and largely crystalline hafnia", "design": {"dopant": "Sm", "codopant": "Ga", "share": 25}, "added_cations_1e14_per_cm2": {"Ga": 1.81, "Sm": 5.44}, "method": "Learned potentials made this structure. NEP89 quenched the two films, and PET-MAD relaxed them, and then, with every mass set to 25 u, melted the middle of the stack at 5000 K, held it at 3200 K for 4.5 ps, cooled it to 1400 K in 9 ps and then to 100 K, and relaxed it. r²SCAN in our DFT code at 500 eV (PAW, Γ point, dipole correction) then relaxed it for up to 12 steps, towards 0.12 eV/Å. Atoms tagged 0 stayed where the potentials put them, and those tagged 2 moved as one body. The undoped stacks' and crystalline oxides' values were calculated beforehand in our DFT code, with the same PAW files. A threshold shift is the vacuum step of a blank, which is the same stack with a layer of HfO₂, less this stack's. The learned potential is poor for open 4f shells, so it melted Y in place of Sm, and only the DFT relaxation tells the two apart. There Sm is trivalent, with its 4f electrons held in the core, so their levels are left out of the gap.", "check_against_measurements": "This method missed its check: for six elements, differences between mean shifts were 0.32 V off, where 0.25 was allowed and predicting no change gives 0.44. That supports a large change's direction, and not its size. The other quantities are unchecked. No measured shift was compared for Ga. No measured shift was compared for Sm.", "limits": "There is no silicon channel, gate metal or fixed charge, and the layer was put at the interface by hand. The potentials have no explicit long-range electrostatics. PET-MAD's energies favour large dipoles more than r²SCAN's do, so it probably exaggerates differences between layers. The slab's free faces can set its gap. The melt's height is fixed by an assumed volume for each oxide, which the added thickness mostly repeats.", "note": "This is one small glass. Its step scatters from glass to glass by 0.6 to 1.2 V, depending on the layer, so only the mean of many is a prediction. A state's shares are as our DFT code divides it among the atoms, and another division would give other shares.", "caution": "Some of these results are doubtful; see the notes after them.", "zero_of_the_shifts": "The blank only adds HfO₂ to HfO₂, which should shift nothing, yet its vacuum step lies 0.26 ± 0.05 V from that of the stack with no layer, for an unknown cause. So the zero of these shifts is unsure by about that much, and those from the blank were mostly more negative than the measured ones.", "threshold_shift_of_all_cells_V": {"mean": -0.354, "standard_error": 0.072, "cells": 126, "mean_from_the_stack_with_no_layer": -0.102}, "r2SCAN": {"vacuum_step_hafnia_less_silica_eV": -1.253, "slab_gap_eV": 4.232, "highest_filled_state_shares": {"O": 0.95, "Si": 0.0, "Hf": 0.01, "Sm": 0.02, "Ga": 0.02}, "lowest_empty_state_shares": {"O": 0.49, "Si": 0.02, "Hf": 0.38, "Sm": 0.06, "Ga": 0.05}, "threshold_shift_V": -0.112, "largest_force_left_eV_per_angstrom": 0.277, "dopants": {"Ga": {"effective_coordination_number": 3.76, "oxygen_bond_angstrom": 1.858, "share_of_its_oxygens_on_Si": 0.38, "share_of_its_oxygens_on_Hf": 0.5}, "Sm": {"effective_coordination_number": 5.74, "oxygen_bond_angstrom": 2.338, "share_of_its_oxygens_on_Si": 0.3, "share_of_its_oxygens_on_Hf": 0.79}}, "Si_O_Si_bridges": 42, "oxygens_on_one_Si": 12, "O_O_bonds": 0}, "structure_from_the_learned_potentials": {"cell_angstrom": [10.5, 10.5, 29.0], "elements": "O O O O O Si Si O Si Si Si Si O O O O O O Si O O O Si O Si Si O Si Si O O O O O O Si O O O O Si O O O O Si Si Si O O O Si Si Si O O O O O O O Si O O O Si O O Si Si O O Hf O O O Hf Hf O O O O Hf O O Hf O O Hf O Hf O O O Hf O O O O O Hf Hf O O O O O O O Hf O O O O O O O Hf Hf Hf Hf O O O O O Hf O O Hf Hf O O Hf Hf O O Hf Hf O Hf Hf O O Sm O Sm O Ga O Sm Sm O O Sm O O O O O Sm Ga O O", "tags": "00011101110100101100001110110011101000110001010010101100001001111000111112211211212111211122221112222112222221121112112221112222221211211211122111111111111111111111", "positions_angstrom": [[0.65, 7.372, 8.567], [7.923, 1.244, 8.796], [8.606, 9.774, 5.783], [10.247, 1.928, 17.231], [2.82, 0.684, 10.878], [7.592, 7.03, 9.94], [7.054, 9.508, 6.226], [6.486, 8.115, 10.353], [8.244, 2.818, 9.181], [6.33, 4.419, 10.958], [3.577, 5.791, 7.158], [5.094, 7.798, 11.14], [9.646, 9.429, 8.091], [1.666, 3.479, 5.231], [9.046, 7.74, 10.115], [0.365, 2.667, 7.329], [0.851, 3.383, 12.263], [1.962, 5.327, 13.741], [6.63, 6.561, 6.961], [2.725, 1.775, 6.853], [2.504, 6.864, 6.559], [7.392, 6.573, 8.406], [1.275, 1.798, 16.626], [0.246, 1.065, 11.233], [5.018, 3.722, 13.771], [6.426, 0.661, 8.533], [5.462, 0.656, 9.868], [10.146, 2.586, 11.552], [10.016, 9.482, 6.523], [9.395, 3.806, 5.458], [9.612, 3.059, 10.074], [7.346, 5.692, 10.828], [4.264, 9.154, 11.03], [0.58, 0.2, 6.34], [6.04, 2.585, 14.514], [1.262, 1.297, 7.342], [8.175, 3.65, 7.771], [7.003, 2.709, 5.532], [7.082, 3.191, 10.238], [4.949, 4.489, 10.109], [0.353, 3.848, 6.182], [1.536, 0.612, 8.771], [5.041, 6.431, 7.25], [3.558, 3.304, 13.08], [3.737, 4.37, 6.412], [4.452, 10.198, 13.819], [5.783, 1.675, 5.841], [3.136, 2.977, 5.847], [8.935, 2.228, 12.597], [4.432, 2.27, 5.114], [1.496, 3.296, 16.047], [7.929, 3.869, 6.185], [3.598, 5.391, 10.052], [1.365, 0.266, 10.326], [6.676, 9.743, 7.799], [6.801, 7.912, 6.056], [5.627, 1.62, 7.476], [6.175, 0.134, 5.399], [4.099, 6.877, 10.287], [0.434, 5.36, 6.799], [0.163, 8.031, 6.106], [10.231, 8.469, 9.286], [0.652, 9.291, 10.364], [6.022, 4.17, 12.532], [5.851, 9.641, 14.457], [0.928, 6.899, 7.012], [2.892, 5.455, 8.589], [7.207, 5.324, 6.074], [4.38, 0.227, 11.005], [2.239, 4.231, 12.611], [2.562, 4.866, 11.148], [3.491, 8.906, 13.658], [9.947, 3.978, 16.818], [1.576, 0.233, 21.873], [10.32, 8.338, 23.883], [6.79, 6.816, 20.192], [6.701, 7.984, 17.899], [3.323, 1.649, 22.356], [3.379, 1.411, 20.233], [8.706, 4.206, 18.332], [6.825, 0.28, 23.828], [1.443, 3.681, 18.711], [10.321, 6.898, 22.36], [7.621, 9.41, 16.515], [6.802, 4.337, 20.053], [10.39, 7.658, 17.667], [5.072, 8.012, 22.069], [0.942, 0.604, 15.596], [1.771, 5.339, 19.744], [0.187, 5.854, 16.663], [5.073, 9.486, 23.458], [8.584, 5.484, 21.874], [3.322, 0.28, 23.829], [8.569, 8.01, 22.072], [5.12, 0.022, 19.683], [3.372, 6.755, 20.212], [4.997, 9.266, 17.606], [6.819, 8.338, 23.886], [5.072, 2.764, 22.066], [6.824, 5.529, 23.828], [5.073, 4.235, 23.457], [3.42, 7.874, 18.277], [0.887, 9.443, 13.459], [10.325, 5.529, 23.833], [3.323, 5.531, 23.831], [3.323, 8.34, 23.884], [8.584, 0.232, 21.874], [1.575, 5.483, 21.874], [10.325, 0.278, 23.831], [1.943, 9.374, 15.013], [8.495, 7.03, 18.165], [8.573, 2.761, 22.071], [3.534, 9.354, 19.727], [3.418, 4.185, 20.267], [3.725, 0.389, 15.121], [1.572, 8.011, 22.073], [1.487, 8.514, 18.485], [9.351, 0.112, 16.569], [3.321, 6.9, 22.358], [6.82, 6.9, 22.36], [1.573, 9.485, 23.459], [5.16, 6.724, 18.179], [10.389, 6.325, 19.983], [2.265, 1.252, 17.775], [5.077, 0.237, 21.873], [10.325, 3.088, 23.881], [8.573, 9.484, 23.458], [6.821, 3.09, 23.882], [1.576, 2.761, 22.069], [1.575, 4.234, 23.458], [8.497, 0.292, 19.691], [3.325, 3.089, 23.883], [6.879, 9.435, 19.429], [5.062, 5.394, 19.762], [6.822, 1.651, 22.358], [2.497, 6.033, 18.004], [10.231, 1.196, 20.235], [8.576, 4.235, 23.458], [3.338, 2.796, 18.798], [9.674, 9.642, 18.472], [8.392, 5.643, 19.757], [10.324, 1.648, 22.357], [5.074, 5.485, 21.872], [6.825, 1.45, 20.235], [6.802, 2.905, 18.507], [10.456, 8.813, 16.073], [4.726, 7.126, 14.536], [5.033, 1.42, 18.176], [7.396, 8.526, 14.833], [4.884, 3.988, 18.208], [2.324, 5.372, 15.852], [1.535, 10.471, 19.621], [8.44, 8.6, 13.449], [8.522, 0.809, 14.829], [9.559, 10.261, 12.98], [4.799, 0.639, 12.534], [2.896, 7.698, 15.996], [8.739, 3.698, 15.355], [5.41, 7.195, 12.573], [7.916, 1.102, 17.813], [5.754, 0.398, 16.341], [7.955, 2.512, 14.226], [4.579, 4.912, 14.815], [6.485, 7.28, 15.828]]}, "structure_after_r2SCAN": {"cell_angstrom": [10.5, 10.5, 29.0], "elements": "O O O O O Si Si O Si Si Si Si O O O O O O Si O O O Si O Si Si O Si Si O O O O O O Si O O O O Si O O O O Si Si Si O O O Si Si Si O O O O O O O Si O O O Si O O Si Si O O Hf O O O Hf Hf O O O O Hf O O Hf O O Hf O Hf O O O Hf O O O O O Hf Hf O O O O O O O Hf O O O O O O O Hf Hf Hf Hf O O O O O Hf O O Hf Hf O O Hf Hf O O Hf Hf O Hf Hf O O Sm O Sm O Ga O Sm Sm O O Sm O O O O O Sm Ga O O", "tags": "00011101110100101100001110110011101000110001010010101100001001111000111112211211212111211122221112222112222221121112112221112222221211211211122111111111111111111111", "positions_angstrom": [[0.65, 7.372, 8.567], [7.923, 1.244, 8.796], [8.606, 9.774, 5.783], [10.191, 2.026, 16.985], [2.804, 0.705, 10.879], [7.609, 7.049, 9.934], [7.054, 9.508, 6.226], [6.576, 8.208, 10.351], [8.244, 2.828, 9.173], [6.335, 4.429, 10.946], [3.577, 5.791, 7.158], [5.11, 7.831, 10.964], [9.646, 9.429, 8.091], [1.666, 3.479, 5.231], [9.076, 7.727, 10.119], [0.365, 2.667, 7.329], [0.878, 3.587, 12.171], [2.106, 5.508, 13.719], [6.63, 6.561, 6.961], [2.725, 1.775, 6.853], [2.504, 6.864, 6.559], [7.392, 6.573, 8.406], [1.118, 1.938, 16.153], [0.276, 1.202, 11.218], [4.977, 3.712, 13.689], [6.426, 0.661, 8.533], [5.467, 0.682, 9.848], [10.18, 2.726, 11.527], [10.016, 9.482, 6.523], [9.395, 3.806, 5.458], [9.613, 3.118, 10.034], [7.333, 5.713, 10.813], [4.218, 9.15, 10.849], [0.58, 0.2, 6.34], [5.922, 2.518, 14.423], [1.262, 1.297, 7.342], [8.175, 3.65, 7.771], [7.003, 2.709, 5.532], [7.076, 3.198, 10.219], [4.922, 4.466, 10.159], [0.353, 3.848, 6.182], [1.536, 0.612, 8.771], [5.041, 6.431, 7.25], [3.536, 3.381, 12.94], [3.737, 4.37, 6.412], [4.32, 10.115, 13.661], [5.783, 1.675, 5.841], [3.136, 2.977, 5.847], [8.968, 2.44, 12.582], [4.432, 2.27, 5.114], [1.143, 3.394, 15.455], [7.929, 3.869, 6.185], [3.654, 5.468, 10.01], [1.34, 0.327, 10.333], [6.676, 9.743, 7.799], [6.801, 7.912, 6.056], [5.627, 1.62, 7.476], [6.175, 0.134, 5.399], [4.313, 6.918, 9.921], [0.434, 5.36, 6.799], [0.163, 8.031, 6.106], [10.238, 8.477, 9.284], [0.577, 9.372, 10.373], [6.083, 4.135, 12.526], [5.67, 9.474, 14.336], [0.928, 6.899, 7.012], [2.892, 5.455, 8.589], [7.207, 5.324, 6.074], [4.355, 0.222, 10.931], [2.267, 4.411, 12.568], [2.611, 5.166, 11.173], [3.316, 8.892, 13.407], [9.879, 4.132, 16.576], [1.389, 0.572, 21.525], [10.134, 8.677, 23.535], [6.607, 7.112, 19.806], [6.545, 8.192, 17.789], [3.137, 1.988, 22.008], [3.216, 1.763, 19.867], [8.852, 4.399, 18.224], [6.638, 0.619, 23.48], [1.476, 4.187, 17.985], [10.135, 7.237, 22.011], [7.51, 9.502, 16.367], [6.623, 4.655, 19.458], [10.394, 7.784, 17.383], [4.885, 8.352, 21.721], [0.741, 0.662, 15.254], [1.593, 5.634, 19.468], [-0.035, 5.994, 16.246], [4.886, 9.825, 23.11], [8.397, 5.823, 21.526], [3.136, 0.619, 23.481], [8.383, 8.349, 21.724], [4.969, 0.376, 19.344], [3.132, 7.031, 19.856], [4.89, 9.566, 17.473], [6.632, 8.678, 23.538], [4.886, 3.103, 21.718], [6.637, 5.868, 23.48], [4.886, 4.574, 23.108], [3.214, 8.325, 18.04], [0.755, 9.332, 13.264], [10.139, 5.868, 23.485], [3.136, 5.87, 23.483], [3.137, 8.679, 23.536], [8.397, 0.572, 21.526], [1.388, 5.822, 21.526], [10.138, 0.617, 23.483], [1.812, 9.391, 14.829], [8.424, 7.28, 17.906], [8.386, 3.1, 21.723], [3.315, 9.706, 19.493], [3.238, 4.469, 19.87], [3.554, 0.374, 14.887], [1.385, 8.35, 21.724], [1.464, 9.267, 17.576], [9.258, 0.2, 16.364], [3.134, 7.239, 22.01], [6.634, 7.239, 22.011], [1.386, 9.824, 23.11], [4.855, 7.029, 17.898], [10.242, 6.672, 19.735], [2.236, 1.635, 17.27], [4.891, 0.576, 21.525], [10.138, 3.427, 23.532], [8.386, 9.823, 23.11], [6.634, 3.429, 23.534], [1.389, 3.1, 21.721], [1.388, 4.573, 23.11], [8.285, 0.675, 19.376], [3.138, 3.428, 23.535], [6.729, 9.759, 19.231], [4.89, 5.674, 19.403], [6.635, 1.99, 22.01], [1.721, 6.805, 17.846], [9.994, 1.67, 19.912], [8.39, 4.574, 23.11], [3.268, 3.069, 18.368], [9.565, 9.92, 18.308], [8.285, 5.919, 19.429], [10.138, 1.987, 22.008], [4.887, 5.824, 21.524], [6.624, 1.817, 19.866], [6.716, 3.35, 17.701], [10.151, 8.875, 15.773], [4.628, 7.102, 14.39], [4.919, 1.782, 17.812], [7.346, 8.459, 14.777], [4.591, 4.416, 17.702], [2.289, 5.431, 15.919], [1.279, 10.913, 19.175], [8.236, 8.522, 13.29], [8.288, 0.841, 14.63], [9.41, 10.191, 12.767], [4.825, 0.578, 12.444], [2.828, 7.771, 15.772], [8.268, 3.688, 15.518], [5.272, 7.091, 12.35], [7.752, 1.315, 17.451], [5.786, 0.592, 15.998], [7.858, 2.582, 14.104], [4.62, 4.834, 14.791], [6.419, 7.279, 15.804]]}, "notes_on_the_results": {"known_limit": "Where our DFT code holds a lanthanide's 4f shell in the core, it uses pslibrary's PAW files with an added f projector. That projector was set by agreement with VASP, so a repeat in VASP isn't wholly independent. "}, "run_times": ["melt and quench of 2 cells with the learned potential PET-MAD, 64 runs (164 atoms): 3,313 to 5,301 s each on 4 vCPUs (AMD EPYC, Intel Xeon).", "r²SCAN relaxation in our DFT code, 128 runs (164 atoms): 157 to 1,051 s each on 16 vCPUs (AMD EPYC, Intel Xeon).", "HSE06 single point in our DFT code, 4 runs (164 atoms): 526 to 1,251 s each on 16 vCPUs (AMD EPYC, Intel Xeon)."]}